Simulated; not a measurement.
{"formula": "Sr7CaCo2Fe6O24", "space_group": "Amm2", "property": "Bader charges", "method": {"name": "r²SCAN+U (U = 2.3 eV on Co and 2.5 eV on Fe), with Bader's analysis of the density", "program": "our DFT code", "known_error": "In our tests on over 100 crystals, our DFT code's and VASP's mean charges of an element differed by 0.01 e in the median, and by about 0.3 e at most, in perchlorates, where our DFT code's match a calculation with all the electrons."}, "notes": ["A Bader charge is not an oxidation state: in a salt it's usually smaller, and in an alloy it also counts how the atoms share the space.", "Our own script averages the atoms' charges, and gives any maximum of the density on a bond between two like atoms of a non-metal or metalloid to those atoms.", "Electrons between the atoms, as in an electride, count as an atom's unless the density has a maximum there.", "The remaining notes are on the crystal's structure and ground state.", "r²SCAN+U can choose the wrong magnetic order, or give one to a crystal that really has none."], "caution": "The crystal's structure or ground state is in some doubt; see the notes after the results.", "structure": {"cell": {"a": 7.702, "b": 10.804, "c": 10.848}, "sites": [["Sr", "2a", 0, 0, 0], ["Sr", "2a", 0, 0, 0.4975], ["Sr", "2b", 0.5, 0, 0.0008], ["Sr", "4d", 0, 0.2479, 0.2486], ["Sr", "4e", 0.5, 0.2479, 0.2487], ["Ca", "2b", 0.5, 0, 0.4949], ["Co", "4c", 0.2507, 0, 0.2494], ["Fe", "4c", 0.2508, 0, 0.7479], ["Fe", "8f", 0.2508, 0.2492, 0.4988], ["O", "2a", 0, 0, 0.2546], ["O", "2a", 0, 0, 0.7552], ["O", "2b", 0.5, 0, 0.245], ["O", "2b", 0.5, 0, 0.7368], ["O", "4d", 0, 0.2503, 0.4925], ["O", "4e", 0.5, 0.2459, 0.5049], ["O", "8f", 0.2458, 0.1247, 0.1237], ["O", "8f", 0.258, 0.1259, 0.8738], ["O", "8f", 0.2588, 0.1226, 0.3761], ["O", "8f", 0.2438, 0.1251, 0.623]], "relaxed_in": "r²SCAN+U (U = 2.3 eV on Co and 2.5 eV on Fe)", "starting_structure": "a calculated one from the Materials Project"}, "values": {"mean_charges_e": {"Sr": 1.63, "Ca": 1.65, "Co": 1.78, "Fe": 1.97, "O": -1.18}, "mean_basin_volumes_Å3": {"Sr": 14.9, "Ca": 11.9, "Co": 6.8, "Fe": 6.6, "O": 11.7}}, "ground_state": {"method": "r²SCAN+U", "program": "our DFT code", "energy_above_hull_meV_per_atom": 36, "magnetic_order": "ferromagnetic", "kind_of_order_is_decided_in_this_method": false}, "notes_on_the_results": {"notes": ["The remaining notes are on the crystal's structure and ground state.", "The magnetic order is undecided, since the lowest states are too close to rank with confidence.", "The crystal comes out as a metal with its U, which suits insulators: a U favours moments, and an order of charges or orbitals that would open a gap can be missed."]}, "run_times": {"this_property": ["Our DFT code, r²SCAN+U single point with Bader charges (40 atoms, 256 k-points, spin-polarised): 5.1 min on 16 vCPUs (AMD EPYC)."]}}